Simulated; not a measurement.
{"formula": "Ba4Zn3Bi8", "space_group": "P-4m2", "property": "electric field gradients and quadrupole couplings", "method": {"name": "r²SCAN+rVV10", "program": "dft", "known_error": "In our tests on 74 crystals, 83 quadrupole couplings of various elements lay typically 10% from the measured ones, and within 25% four times in five, though small ones can be far off."}, "notes": ["Spin–orbit coupling is left out, which can move the gradients at and beside Bi. In our tests it moved some heavy elements' by next to nothing, and Bi's in Bi₂Se₃ by over half."], "caution": "Some of these results are doubtful; see the notes after them.", "values": {"sites": null}, "structure": {"cell": {"a": 4.636, "c": 23.23}, "sites": [["Ba", "2g", 0, 0.5, 0.1305], ["Ba", "2g", 0, 0.5, 0.6184], ["Zn", "1a", 0, 0, 0], ["Zn", "1b", 0.5, 0.5, 0], ["Zn", "1c", 0.5, 0.5, 0.5], ["Bi", "2e", 0, 0, 0.2546], ["Bi", "2f", 0.5, 0.5, 0.2548], ["Bi", "2g", 0, 0.5, 0.4387], ["Bi", "2g", 0, 0.5, 0.9293]], "relaxed_in": "r²SCAN+rVV10", "starting_structure": "a calculated one from the Alexandria database"}, "ground_state": {"method": "r²SCAN+rVV10", "program": "dft", "energy_above_hull_meV_per_atom": 65, "magnetic_order": "none"}, "notes_on_the_results": {"notes": ["The gradients are for atoms at rest. Vzz is the tensor's principal value of largest size, in 10²¹ V/m², and η its asymmetry. C_Q is the size of eQVzz/h, for ²⁰⁹Bi, which has spin 9/2 and Q = −422 mb (arXiv:2503.19488). A site's number counts its element's sites in the structure's order. None is given as a value, since a gradient at Bi didn't settle.", "At Bi1, Vzz = −102 along c and η = 0.01, so ²⁰⁹Bi has C_Q = 1041 MHz and its highest NQR line at 173 MHz.", "At Bi2, Vzz = −101 along c and η = 0.01, so ²⁰⁹Bi has C_Q = 1036 MHz and its highest NQR line at 173 MHz.", "At Bi3, Vzz = +25.9 along c and η = 0.69, so ²⁰⁹Bi has C_Q = 264 MHz and its highest NQR line at 42.3 MHz. A coarser mesh of k-points changes it by 11%.", "The gradient at Bi4 didn't settle, since its Vzz of about −0.30 changes by 0.10 on a coarser mesh of k-points.", "By Löwdin's projections, Bi1's p orbital along the axis of Vzz holds 1.40 electrons, and the two across it 0.96 each on average; Bi2's p orbital along the axis of Vzz holds 1.41 electrons, and the two across it 0.96 each on average; Bi3's p orbital along the axis of Vzz holds 1.21 electrons, and the two across it 1.30 each on average. These counts move charge from anions to cations, so they compare only between sites with like neighbours, and to about 0.03 electron. In our tests such counts followed large changes of a gradient, but not always those of about 10%.", "Vzz at other sites: Ba1 +0.51, Ba2 −4.06, Zn1 −1.17, Zn2 −1.15, Zn3 +2.12.", "At another element's site that isn't called unsure, a coarser mesh of k-points may change the gradient by up to a quarter, or by 0.04 × 10²¹ V/m² where it is small."]}, "run_times": {"this_property": ["r²SCAN+rVV10 single point with electric field gradients, 2 runs (15 atoms, 800 eV cutoff): 57 s (256 k-points) and 84 s (392 k-points) on 16 vCPUs (AMD EPYC).", "r²SCAN+rVV10 single point (15 atoms, 256 k-points): 42 s on 16 vCPUs (Intel Xeon).", "Together these used 49 vCPU-minutes."]}}